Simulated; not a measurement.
{"material": "amorphous Si₆₁B₃₉ at 2.450 g/cm³", "nominal_atomic_percent": {"B": 39.0, "Si": 61.0}, "how_its_cells_were_made": "Learned potentials (NEPs) cooled 6 melts of about 100 atoms (starting temperature 2400 to 2600 K) at 5.2 to 5.8 K/ps, at the stated density. Of several coolings of each, the amorphous one of lowest energy was annealed by the learned potential PET-MAD. The amorphous ones were 6 from NEP89. VASP, in r²SCAN+rVV10 without spin, then relaxed each glass's atoms at 0 K. Springs hindered gas molecules from forming while it was hot. The density is an input. So fast a quench leaves far more dangling bonds than a real film has, and the composition may really crystallise or unmix.", "cell": "Number 5 of 6. One cell's values scatter about the glass's.", "atoms_in_the_cell": {"B": 38, "Si": 60}, "structure": {"method": "A learned potential's quench, last relaxed in r²SCAN+rVV10 by our DFT code.", "cubic_cell_side_angstrom": 11.241, "positions_angstrom": {"B": [[8.6, 8.27, 7.39], [0.67, 5.38, 0.84], [8.29, 0.72, 0.57], [0.01, 2.53, 10.67], [0.74, 8.25, 1.08], [10.23, 7.17, 9.53], [8.37, 1.25, 8.49], [3.5, 6.99, 2.47], [9.75, 0.78, 7.49], [7.34, 0.57, 7.19], [10.23, 4.17, 4.73], [4.39, 7.61, 3.67], [10.4, 7.79, 7.75], [8.83, 5.29, 7.52], [1.17, 9.26, 4.95], [10.3, 4.71, 1.23], [7.03, 8.54, 3.04], [7.88, 9.0, 8.99], [7.28, 7.72, 10.0], [6.63, 9.27, 1.47], [6.0, 7.78, 4.21], [0.26, 3.72, 0.6], [6.58, 9.29, 4.74], [8.76, 0.33, 6.12], [6.6, 0.6, 10.75], [2.76, 10.03, 4.8], [8.8, 8.47, 10.31], [7.0, 7.74, 8.17], [3.11, 0.38, 5.35], [8.72, 6.72, 10.47], [9.42, 5.5, 9.36], [10.39, 5.95, 7.98], [9.65, 8.87, 8.84], [9.45, 6.71, 6.7], [2.0, 4.29, 0.84], [8.51, 1.82, 6.9], [6.95, 10.82, 0.78], [7.71, 6.64, 7.03]], "Si": [[10.39, 10.78, 8.99], [5.78, 8.08, 0.05], [2.69, 3.13, 2.4], [3.4, 5.05, 10.79], [6.49, 3.07, 2.58], [8.67, 9.71, 0.7], [4.37, 6.24, 6.83], [4.64, 4.16, 8.14], [8.68, 5.82, 1.03], [8.73, 9.39, 3.81], [5.4, 10.89, 7.55], [8.75, 3.68, 6.12], [3.51, 9.44, 2.89], [8.48, 1.88, 2.3], [0.89, 8.64, 6.95], [0.42, 1.24, 7.39], [1.4, 1.46, 5.23], [6.8, 4.09, 4.75], [8.16, 9.65, 6.05], [2.0, 9.78, 1.12], [10.29, 8.69, 2.07], [10.32, 0.74, 11.06], [0.84, 7.32, 4.43], [7.38, 5.85, 9.02], [5.18, 8.46, 7.67], [1.51, 6.72, 2.19], [9.71, 3.85, 10.59], [8.66, 7.11, 3.01], [3.02, 10.61, 10.41], [0.82, 3.8, 5.55], [10.02, 6.21, 4.82], [4.56, 1.84, 1.77], [2.59, 6.94, 9.66], [0.77, 1.93, 2.97], [11.02, 10.33, 3.8], [1.54, 10.45, 8.46], [4.13, 8.69, 9.77], [5.02, 1.07, 5.55], [8.97, 0.5, 4.13], [3.41, 2.34, 8.89], [6.42, 6.28, 5.47], [3.0, 4.06, 4.59], [7.87, 2.24, 10.16], [4.93, 3.35, 5.89], [3.23, 0.49, 7.4], [10.2, 3.41, 2.83], [0.56, 7.02, 10.78], [6.54, 4.79, 1.02], [6.21, 4.07, 9.91], [7.12, 10.86, 9.07], [0.8, 4.79, 7.67], [2.97, 6.4, 4.57], [4.74, 6.25, 1.04], [5.35, 10.83, 2.27], [2.15, 6.67, 7.41], [4.6, 1.24, 10.72], [6.55, 11.22, 4.17], [4.53, 8.96, 5.27], [0.41, 0.08, 1.71], [1.11, 2.82, 9.04]]}}, "density": {"method": "It's an input.", "g_per_cm3": 2.45}, "pressure": {"method": "The static pressure at that density, in r²SCAN+rVV10 by our DFT code.", "known_error": "It was within 1.5 GPa of VASP's in 19 films. It depends on the quench, and isn't a prediction of a deposited film's stress.", "gpa": -0.9}, "thermal_conductivity": {"method": "Calculated by the harmonic theory of Allen and Feldman, in r²SCAN+rVV10 without spin, by our plane-wave PAW DFT code. That relaxed the cell's atoms again at its volume, to 0.003 eV/Å, and found its force constants by perturbation theory, at 500 eV and the k-point (¼, ¼, ¼). They were interpolated to 4×4×4 wavevectors. The long-ranged forces of the Born charges are left out in this cell, where the filled and empty levels at that k-point, which may be a defect's, lie within 0.5 eV, and the levels there are smeared by 0.05 eV. A mode's diffusivity sums its couplings to the others by the heat flux, and we gave that sum's delta function a Gaussian's standard deviation of 1.3 meV, which is four spacings of the lower half of the modes. The modes have Bose–Einstein statistics, and the structure is frozen at every temperature. Anharmonicity, the long free paths of sound waves, any electrons' heat and a film's interfaces are left out.", "known_error": "It failed its check, and can read far too low. For 17 films of silicon nitride, silicon and carbon at room temperature, it gave a median 0.7 of the measured value, and 0.4 to 1.0 for eight in ten. It told them apart no better than one constant does. Hydrogenated silicon came out at a third of the measured value, and a bulk diamond-like carbon at under a tenth. Three carbon films read 0.8 to 1.5 at room temperature, and 0.4 to 0.9 at 100 K.", "cautions": ["Some of these results are doubtful; see the notes after them."], "at_300_k_w_per_m_k": 0.793, "along_x_y_and_z_at_300_k_w_per_m_k": [0.827, 0.748, 0.803], "by_temperature_w_per_m_k": {"100 K": 0.438, "150 K": 0.601, "200 K": 0.697, "250 K": 0.756, "300 K": 0.793, "400 K": 0.834, "500 K": 0.855, "600 K": 0.868}, "notes_on_the_results": {"cautions": ["In this cell, halving or doubling the Gaussian changes the value at 100 K by 17%."]}}, "run_times": ["r²SCAN+rVV10 relaxation, perturbation theory and Allen–Feldman sums in our DFT code (98 atoms): 482 s on 16 vCPUs (AMD EPYC)."]}